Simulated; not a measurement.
{"property": "adsorption energy", "adsorbate": "HCOOH", "adsorbate_name": "formic acid", "adsorbate_formula": "CH2O2", "surface": "α-cristobalite SiO₂(101) with 4.9 single silanols per nm²", "series": ["Adsorption of the carboxylic acids, RCOOH, on α-cristobalite SiO₂(101) with 4.9 single silanols per nm², changing the group R", "Adsorption of HCOOH on hydroxylated crystalline oxides, changing the oxide", "Adsorption of HCOOH on hydroxylated SiO₂, changing its form and face", "Adsorption of HCOOH on the metals, nitrides and oxides that meet in selective deposition, changing the surface", "Adsorption of HCOOH on α-cristobalite SiO₂(101), changing how the surface is ended"], "definition": "The energy of the slab with one adsorbate, less those of the relaxed clean slab and the free adsorbate, so that a negative one means binding. It has no zero-point, thermal or spin–orbit term.", "method": "Plane-wave PAW DFT, with a dipole correction and Gaussian smearing of 0.01 eV, extrapolated to none. r²SCAN+rVV10 relaxed the slabs at a cutoff of 570 eV with the Γ point. rev-vdW-DF2, RPBE-D3, HSE06-D3 and ωB97M-V are self-consistent single points on those structures, at 510 eV (570 for ωB97M-V). D3 is the dftd3 library's, with zero damping for RPBE and Becke–Johnson damping for HSE06. The free adsorbate is in a box, at Γ. The DFT code's cutoffs are the middle of a smooth edge, and its single points have its search for lower electronic states. The slab's runs have no spin, and that with the adsorbate was tested for a magnetic state.", "slab": "The slab was cut from the bulk crystal, with two sheets of tetrahedra. Its lowest layers are held at the bulk's places, and their cut bonds are capped with H. Its top was annealed with the learned potential PET-MAD-S 1.6, and r²SCAN+rVV10 then chose among several forms. Its cell has 64 O, 32 Si and 16 H, and one adsorbate on one side, which is 0.61 per nm².", "search": "The learned potential PET-MAD with D3 and another learned potential proposed poses from 208 starts and 72 further moves. DFT took a few steps in 10 trials, and went on to relax 4. The search was for the whole molecule, and didn't look for its reactions, whose products may lie much lower. Starts were put in contact, so a barrier may lie between the gas and a structure here.", "known_errors": "Against 14 measured energies of small molecules on hydroxylated silica, r²SCAN+rVV10 failed our check. It missed them by 0.51 eV on average (95% of their mean), mostly binding too strongly, and changes between like cases by 0.30 eV (326%). The other methods' errors in the energies were 83% in rev-vdW-DF2, 78% in RPBE-D3, 101% in HSE06-D3 and 93% in ωB97M-V. All but one of those cases set a powder against the best site of a small patch of glass, which has deep hollows and strained Si. They leave out additions across a Si–O bond, by a rule made after the first results. On quartz, the one crystal, r²SCAN+rVV10's error was 5%. In 76 adsorptions of molecules on silicon and, less often, its oxide and nitride, mostly weak ones, the mean differences from our values corrected to CCSD(T) were 8% (0.05 eV) for r²SCAN+rVV10, 10% for rev-vdW-DF2, 12% for ωB97M-V, 15% for RPBE-D3 and 17% for HSE06-D3. In 70 random cases, two searches that were at least as thorough as this one differed by over 0.05 eV in five (by up to 1.2 eV, or about 50%), and in a sixth only one of them found a minimum with the molecule whole. So a lower structure is missed in a few per cent or more. In 25 cases, 1.3 to 2 times the area moved the energy by 0.02 eV on average (1%), and 0.19 at most. In 27 cases on nine crystalline faces, a slab half as thick again moved it by 0.01 eV on average (1%) and 0.08 at most, but on rutile TiO₂(110) the thickness moved it by up to 0.3 eV (12%).", "adsorption_energy_eV": {"r²SCAN+rVV10": -0.86, "rev-vdW-DF2": -0.79, "RPBE-D3": -0.67, "HSE06-D3": -0.85, "ωB97M-V": -0.79}, "agreement": "The 5 functionals agree on the sign. They span 0.19 eV, or 22% of r²SCAN+rVV10's value.", "log10_of_the_desorption_rate_per_s": {"about": "Only an estimate, which takes the binding energy for the barrier. Its prefactor of 1e16 per second is assumed, and could be off by two or three powers of ten. Each 0.1 eV of error in the energy is about another, and r²SCAN+rVV10 mostly binds too strongly, so the true rate is probably higher, and may lie outside the range. A reaction may come first.", "150 °C": {"r²SCAN+rVV10": 6, "range_over_the_functionals": [6, 8]}, "300 °C": {"r²SCAN+rVV10": 8, "range_over_the_functionals": [8, 10]}}, "in_r²SCAN+rVV10": {"geometry": {"about": "A bond here is a distance within 0.4 Å of the sum of two covalent radii, or 0.3 Å with H.", "binding": "No atom of it is within bonding distance of the surface. It donates 1 hydrogen bond and accepts 2 hydrogen bonds.", "hydrogen_bonds_ang": [{"adsorbate O–H···O": 1.63}, {"surface O–H···O": 1.74}, {"surface O–H···O": 1.89}], "height_of_its_lowest_O_over_the_outermost_O_ang": 1.15, "its_most_changed_bonds_free_and_adsorbed_ang": {"C–O": [[1.343, 1.302], [1.197, 1.221]], "O–H": [[0.97, 1.002]], "C–H": [[1.098, 1.097]]}, "largest_move_in_the_slab_but_for_H_ang": {"O": 0.39}, "shortest_distance_to_its_periodic_images_ang": 10.62}, "parts_of_the_energy_eV": {"straining_the_slab": 0.26, "straining_the_adsorbate": 0.09, "joining_the_two_in_those_shapes": -1.21}, "rVV10's_term_within_the_whole_eV": -0.13, "bader_charges_e": {"net_on_the_adsorbate's_atoms": 0.0, "at_its_closest_bonds_before_and_after": {"adsorbate H (which had bonds to 1 O)": [0.59, 0.66], "surface O (which had bonds to 1 H and 1 Si)": [-1.46, -1.46], "surface H (which had bonds to 1 O)": [0.62, 0.65], "adsorbate O (which had bonds to 1 C)": [-1.21, -1.26]}}, "dipole_of_the_free_adsorbate_debye": 1.55, "shift_of_the_vacuum_level_on_adsorption_eV": -0.17, "vibrations": {"about": "Harmonic and unscaled. The slab is fixed. Modes against the surface are rough, and those under 100 cm⁻¹ aren't listed.", "free_per_cm": [3706, 3030, 1809, 1400, 1300, 1117, 1044, 693, 631], "adsorbed_per_cm": [3080, 3040, 1716, 1428, 1399, 1254, 1093, 1007, 696, 233, 198, 157, 125], "change_of_zero_point_energy_on_adsorption_eV": 0.05}, "other_relaxed_structures": [{"binding": "No atom of it is within bonding distance of the surface. It donates 1 hydrogen bond and accepts 2 hydrogen bonds.", "energy_from_the_same_zero_eV": -0.83}], "structure": {"about": "In Å, from the slab's nearest atom, with z along the outward normal.", "cell_ang": [[12.857, 0.0, 0.0], [-2.052, 12.692, 0.0], [0.0, 0.0, 25.0]], "adsorbate": ["O -1.87 -0.20 1.83", "C -2.58 0.89 1.95", "O -2.32 1.97 1.44", "H -1.11 -0.06 1.20", "H -3.47 0.74 2.57"], "nearest_atoms_of_the_slab": ["O 0.00 0.00 0.00", "H -3.48 2.95 0.60", "H -0.91 2.97 0.65", "H 0.92 0.18 0.24", "O -3.99 3.39 -0.11", "O -0.24 3.61 0.39", "Si -0.27 -0.58 -1.51", "O -1.84 -0.91 -1.68", "O -3.22 1.24 -1.54", "Si -4.08 2.62 -1.54", "O 0.53 -1.97 -1.68", "Si -3.31 -0.31 -1.97"]}}, "orbital_levels_from_the_vacuum_eV": {"about": "A thin slab's edges differ from a thick crystal's, and may be those of either face. An empty level within 1.2 eV of the vacuum is left out.", "r²SCAN+rVV10": {"clean_slab_over_the_whole_zone": {"highest_filled": -8.31, "lowest_empty": -1.59}, "free_adsorbate": {"highest_filled": -7.23}, "with_the_adsorbate_on_the_mesh": {"highest_filled": -7.97, "lowest_empty": -1.83, "shares_of_those_on_the_adsorbate": [0.12, 0.95]}}, "HSE06": {"clean_slab_over_the_whole_zone": {"highest_filled": -9.17, "lowest_empty": -1.4}, "free_adsorbate": {"highest_filled": -8.21}, "with_the_adsorbate_on_the_mesh": {"highest_filled": -8.88, "lowest_empty": -1.35, "shares_of_those_on_the_adsorbate": [0.05, 0.93]}}}, "runs_below": "They are those on the slab with its adsorbate, and any that ran out of memory. The references' had like inputs, and are left out with their warnings. The first steps were stopped after six on purpose, which the DFT code can call a failure.", "run_times": ["relaxations with a learned potential, and not DFT, 2 runs (117 atoms): 2 to 41 s each on one shared H100.", "anneals by molecular dynamics, and relaxations with a learned potential, and not DFT (117 atoms): 44 s on one shared H100.", "search for poses with the learned potential PET-MAD-S 1.6.0 and D3 (117 atoms): 1,572 s on 16 vCPUs (AMD EPYC).", "r²SCAN+rVV10 first steps from several poses in the DFT code, 3 runs (117 atoms): 92 to 188 s each on 8 vCPUs (AMD EPYC).", "r²SCAN+rVV10 relaxation, 4 runs (117 atoms): 58 to 112 s each on 8 vCPUs (AMD EPYC).", "r²SCAN+rVV10 forces at displaced structures, for vibrations, in the DFT code (117 atoms): 1,078 s on 8 vCPUs (Intel Xeon).", "r²SCAN+rVV10 single point, 2 runs (117 atoms): 66 to 109 s each on 8 vCPUs (AMD EPYC).", "rev-vdW-DF2 and RPBE single points (117 atoms): 30 s on 8 vCPUs (AMD EPYC).", "HSE06 single point (117 atoms): 14 s on one H200.", "ωB97M-V single point (117 atoms): 20 s on one H200."]}